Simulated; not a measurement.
{"formula": "EuMg5Bi2Sb2", "space_group": "P-3m1", "property": "electric field gradients and quadrupole couplings", "method": {"name": "r²SCAN+rVV10", "program": "dft", "known_error": "In our tests on 74 crystals, none a known magnet or with a U, 83 quadrupole couplings lay typically 10% from the measured ones, but small ones can be far off, and in four salts with nearly degenerate d orbitals Fe's Mössbauer splittings were mostly 1.6 to 3 times too large."}, "notes": ["The gradients are for atoms at rest. Vzz is the tensor's principal value of largest size. A coupling is the size of eQVzz/h, for the isotope's tabulated quadrupole moment Q (Stone, IAEA, INDC(NDS)-0833, 2021, and for Bi arXiv:2503.19488). A site's number counts its element's sites in the structure's order. The gradients are calculated with harder PAW data than usual, which can change the gradients at elements other than Bi by about a tenth.", "Spin–orbit coupling is left out, which can move the gradients at and beside Eu, Bi and Sb. In our tests it moved some heavy elements' by next to nothing, and Bi's in Bi₂Se₃ by over half.", "We haven't compared a gradient at Eu with measurement, so the known error doesn't cover it.", "The gradients are those of the magnetic state, whose order, uneven filling of the orbitals or slight distortion can give a site a gradient or an asymmetry that the structure's symmetry forbids. Where it makes a site's atoms differ, the largest is given. An NQR line leaves out the hyperfine field of that order, which would split it.", "The remaining notes are on the crystal's structure and ground state.", "r²SCAN can make the volume of a compound of divalent Eu 5% too small."], "caution": "Some of these results are doubtful; see the notes after them.", "values": {"sites": {"Eu": {"Vzz_1e21_V_per_m2": -0.13, "asymmetry": 0.0, "isotope": "151Eu", "quadrupole_coupling_size_MHz": 2.75, "highest_NQR_line_MHz": 0.824}, "Mg1": {"Vzz_1e21_V_per_m2": 0.12, "asymmetry": 0.0, "isotope": "25Mg", "quadrupole_coupling_size_MHz": 0.583, "highest_NQR_line_MHz": 0.175}, "Mg2": {"Vzz_1e21_V_per_m2": 0.05, "asymmetry": 0.0, "isotope": "25Mg", "quadrupole_coupling_size_MHz": 0.257, "highest_NQR_line_MHz": 0.077}, "Mg3": {"Vzz_1e21_V_per_m2": -0.04}, "Bi": {"Vzz_1e21_V_per_m2": 9.3, "asymmetry": 0.0, "Vzz_axis": "along c (towards a neighbouring Mg)", "isotope": "209Bi", "quadrupole_coupling_size_MHz": 94.9, "highest_NQR_line_MHz": 15.8}, "Sb": {"Vzz_1e21_V_per_m2": 0.8, "asymmetry": 0.0, "isotope": "121Sb", "quadrupole_coupling_size_MHz": 10.6, "highest_NQR_line_MHz": 3.17}}}, "structure": {"cell": {"a": 4.664, "c": 15.036}, "sites": [["Eu", "1a", 0, 0, 0], ["Mg", "1b", 0, 0, 0.5], ["Mg", "2d", "1/3", "2/3", 0.1907], ["Mg", "2d", "1/3", "2/3", 0.6795], ["Bi", "2d", "1/3", "2/3", 0.3907], ["Sb", "2d", "1/3", "2/3", 0.8718]], "relaxed_in": "r²SCAN+rVV10", "starting_structure": "a calculated one, made by putting other elements into a structure from the Materials Project or the Crystallography Open Database and relaxing it with the learned potential PET-OMat"}, "ground_state": {"method": "r²SCAN+rVV10", "program": "dft", "energy_above_hull_meV_per_atom": 0, "magnetic_order": "ferromagnetic", "kind_of_order_is_decided_in_this_method": false}, "notes_on_the_results": {"notes": ["By Löwdin's projections, Bi's p orbital along the axis of Vzz holds 1.60 electrons, and the two across it 1.65 each on average. These counts move charge from anions to cations, so they compare only between sites with like neighbours, and to about 0.03 electron. In our tests an imbalance of under 0.2 electron followed the gradient poorly.", "At Eu, Mg1, Mg2, Mg3 and Sb, a coarser mesh of k-points may change the gradient by up to a quarter, or by 0.04 × 10²¹ V/m² where it is small.", "At Mg3 the asymmetry comes out as 0.00, and 25Mg's coupling and highest NQR line as 0.19 and 0.057 MHz. Only Vzz is given as a value, and it shows only that the gradient is near zero, since in a metal so small a one may be mostly the k-mesh's noise.", "The remaining notes are on the crystal's structure and ground state.", "The magnetic order is undecided, since the lowest states are too close to rank with confidence.", "r²SCAN puts europium's filled 4f states too high, which often closes a gap, and then makes its magnetic order unreliable. In that functional the crystal's electrons nearly fill whole bands, so the real one may well be a semiconductor.", "Spin–orbit coupling takes the ground state's density of states at the Fermi level from 0.06 to 0.20 per eV per atom.", "r²SCAN+rVV10 can choose the wrong magnetic order in a metal."]}, "run_times": {"this_property": ["r²SCAN+rVV10 single point with electric field gradients, 2 runs (10 atoms, spin-polarised, 800 eV cutoff): 77 s (960 k-points) and 6.8 min (1,800 k-points) on 16 vCPUs.", "r²SCAN+rVV10 single point (10 atoms, 432 k-points, spin-polarised): 33 s on 16 vCPUs (AMD EPYC).", "Together these used 2.3 vCPU-hours."]}}